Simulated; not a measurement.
{"formula": "K3Ra2AmO6", "space_group": "C2/m", "property": "band gap", "method": {"name": "HSE06, without phonons or spin–orbit coupling", "program": "our DFT code", "known_error": "We have no test on such magnets, and in our tests on four magnetic dioxides of actinides HSE06 missed the measured gap by 0.3 eV on average."}, "notes": ["The least direct gap is taken within one spin.", "With americium this gap may depend on the code: in our one test, of its diiodide, VASP's was 0.4 eV narrower than our DFT code's.", "Spin–orbit coupling, which is left out, splits a partly filled f shell, and may change this gap markedly.", "Coordinates of k are in the reciprocal axes of the conventional cell.", "The remaining notes are on the crystal's structure and ground state.", "Nearly all the compounds of Am and Ra from which the hull is built are copies of like elements' compounds, so a missing competing phase is likelier than usual.", "A partly filled 5f shell has several states in r²SCAN, and a calculation can end in one that is up to 0.1 eV per atom above the lowest, with another gap and another ranking of the magnetic orders. In our tests against measurement, r²SCAN bound trivalent americium too weakly, by about 0.8 eV for each Am atom, and tetravalent by 0.4. So it can make americium divalent where it really isn't.", "r²SCAN puts the filled 5f levels of americium too high and the empty ones too low, so the real gap may be much wider than r²SCAN's, as it was by 1.5 to 2 eV in our tests of three dioxides.", "r²SCAN can choose the wrong magnetic order, or give one to a crystal that really has none."], "caution": "The crystal's structure or ground state is in some doubt; see the notes after the results.", "values": {"band_gap_eV": 2.57, "gap_type": "indirect", "valence_top_at": "zone-boundary point k = (0.5, 0.5, −0.5)", "conduction_bottom_at": "zone-boundary point k = (0, 1, 0)", "least_direct_gap_eV": 2.61, "least_direct_gap_at": "zone-boundary point k = (0, 1, 0)", "band_gap_with_spin_orbit_eV": null}, "structure": {"cell": {"a": 6.67, "b": 11.674, "c": 6.563, "beta": 109.94}, "sites": [["K", "2a", 0, 0, 0], ["K", "4g", 0, 0.3489, 0], ["Ra", "4h", 0, 0.168, 0.5], ["Am", "2d", 0, 0.5, 0.5], ["O", "4i", 0.2919, 0, 0.6925], ["O", "8j", 0.1999, 0.3665, 0.7006]], "relaxed_in": "r²SCAN", "starting_structure": "a guess, made by putting other elements into another crystal's structure, with its cell estimated from like compounds, by learned potentials and a fit to DFT's volumes"}, "ground_state": {"method": "r²SCAN", "program": "our DFT code", "energy_above_hull_meV_per_atom": 0, "band_gap_eV": 1.23, "band_gap_with_spin_orbit_eV": 1.08, "magnetic_order": "ferromagnetic", "kind_of_order_is_decided_in_this_method": false}, "notes_on_the_results": {"notes": ["Both edges belong to the majority spin.", "HSE06 with spin–orbit coupling isn't set up here for magnets. The change that the coupling makes in r²SCAN would leave a gap of 2.42 eV, but what it does to this partly filled shell there needn't hold in HSE06.", "The remaining notes are on the crystal's structure and ground state.", "The ground state's moments on americium are the spins alone, without the orbital moments that spin–orbit coupling brings. The real moments on americium, and their order, may be quite different, or they may vanish.", "The magnetic order is undecided, since the lowest states are too close to rank with confidence.", "The gap depends on the order: in r²SCAN and on the same k-points, another state, with opposed spins and no net moment, has a gap that is 0.12 eV wider."]}, "run_times": {"this_property": ["Our DFT code, HSE06 single point with band energies, 2 runs (12 atoms, 36 k-points, bands at 5 k-points, spin-polarised): 3.2 to 3.6 min each on 32 vCPUs.", "Our DFT code, PBEsol+U single point, 2 runs (12 atoms, 18 k-points, spin-polarised): 11 to 19 s each on 4 vCPUs (Intel Xeon).", "Our DFT code, PBEsol+U search for the lowest filling of the orbitals (12 atoms, 18 k-points, spin-polarised, light settings): 68 s on 4 vCPUs (Intel Xeon).", "Together these used 3.7 vCPU-hours."]}}